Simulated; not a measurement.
{"formula": "Mg3Zn2Ga", "space_group": "Cmmm", "property": "orbital make-up of the electronic states", "method": {"name": "r²SCAN, with Löwdin's projections of the states", "program": "our DFT code", "known_error": "In our tests on 61 crystals, our DFT code and VASP agreed within 0.05 eV on a centre and 1 point on a share nine times in ten, but another choice of orbitals often changes a share by 10 to 60% of itself, and typically moves a centre by 0.1 eV, or by 0.3 for an early metal's d and 0.7 for a metal's p."}, "notes": ["Our DFT code projects the states on free atoms' orbitals, made orthogonal by Löwdin's method, and our own script averages over energy, so counts and shares are approximate.", "A shell's centre is the mean energy of the middle 80% of its filled states, over all its element's atoms, and its marks are the means around their 10% and 90% points. Its count includes its share of the bonds, so a formally empty shell has one too.", "In our tests against measurement (in arXiv:1505.05245 and arXiv:2007.11150), r²SCAN put the d states of Zn and Cd 1.6 to 3.2 eV too high.", "Energies are from the Fermi level, and states are counted down to −17 eV. A shell may have gaps between its marks, so its centre is a mean and needn't be a level. Weight in a distant band can pull a mark far out, and the centre too.", "Densities of states are of both spins, and are converged to about 5%, except beside narrow peaks and in dips. Those at the Fermi level are averaged over about 0.1 eV, so beside a steep edge they take in its tail."], "caution": "Some of these results are doubtful; see the notes after them.", "values": {"filled_shells": {"Zn 3d": {"electrons_per_atom": 10.0, "centre_eV": -7.7, "lower_mark_eV": -7.9, "upper_mark_eV": -7.5}, "Ga 4s": {"electrons_per_atom": 1.7, "centre_eV": -6.26, "lower_mark_eV": -8.9, "upper_mark_eV": -1.9}, "Ga 4p": {"electrons_per_atom": 3.4, "centre_eV": -2.97, "lower_mark_eV": -6.5, "upper_mark_eV": -0.7}}, "states_at_the_fermi_level_per_eV_per_atom": 0.32, "mean_states_per_eV_per_atom_in_ranges_from_the_fermi_level": {"−1.5 to 0 eV": 0.31, "−0.3 to 0 eV": 0.31, "0 to 0.3 eV": 0.33, "0 to 1.5 eV": 0.32}, "shares_at_the_fermi_level_percent": {"Ga 4p": 27, "Ga 4s": 4, "Zn 3d": 1, "the rest": 68}, "states_at_the_fermi_level_per_eV_per_atom_of_its_element": {"Zn 3d": 0.005, "Ga 4s": 0.082, "Ga 4p": 0.52}}, "structure": {"cell": {"a": 4.517, "b": 13.568, "c": 3.482}, "sites": [["Mg", "2a", 0, 0, 0], ["Mg", "4i", 0, 0.3321, 0], ["Zn", "4j", 0, 0.1682, 0.5], ["Ga", "2c", 0.5, 0, 0.5]], "relaxed_in": "r²SCAN", "starting_structure": "a calculated one from the Alexandria database"}, "ground_state": {"method": "r²SCAN", "program": "our DFT code", "energy_above_hull_meV_per_atom": 77, "magnetic_order": "none"}, "notes_on_the_results": {"notes": ["Within 1.5 eV of the Fermi level the density of states, per eV and atom and averaged over about 0.1 eV, is highest (0.34) at the upper end of that range. Within 1.5 eV of the Fermi level it is lowest (0.28) at −0.60 eV.", "The rest of the states lies in shells that aren't named, such as most elements' outer s, or in no orbital, as between the atoms. At the Fermi level it is so large that the named shells are a poor description. Most metals' empty p shells aren't projected on, so their neighbours' counts and shares take in part of that weight."]}, "run_times": {"this_property": ["Our DFT code, r²SCAN single point with density of states (6 atoms, 640 k-points, 4,275-point k-mesh for the density of states): 19 s on 16 vCPUs (AMD EPYC)."]}}